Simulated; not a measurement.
{"formula": "Ba3NF3", "space_group": "P2_1/m", "property": "relaxed structure and formation energy", "method": {"name": "r²SCAN", "program": "dft", "known_error": "On oxides and halides in our tests, it missed measured formation enthalpies by 0.07 eV per atom and volumes by 1% on average. Its competing phases and elements may have used any of our builds. Put on one zero, their energies agreed within 0.13 meV per atom in nine of ten, but about one magnetic run in fifty ended in another state."}, "notes": ["A learned potential took the relaxation's first steps, and DFT finished it. No distortion of lower symmetry was looked for, except any that an order of spins or orbitals brings, so the crystal may be unstable against one.", "The hull is built from a list of measured and predicted phases of these elements, in the same method. Most of those were relaxed by a learned potential and then loosely by DFT, which in a few left the potential's cell as it was.", "A label such as Ba1 counts that element's sites, in the structure's order.", "The formation energy is relative to bcc Ba, N₂ molecules and F₂ molecules.", "The gap in r²SCAN is typically 20 to 30% too narrow, by our tests."], "values": {"formation_energy_eV_per_atom": -2.875, "energy_above_hull_meV_per_atom": 41, "cohesive_energy_eV_per_atom": 4.81, "band_gap_eV": 1.55, "gap_is_direct": false, "least_direct_gap_eV": 1.91, "density_g_per_cm3": 5.02, "volume_Å3_per_atom": 22.8, "magnetic_order": "none", "dimensions_of_bonding": 3, "is_polar": false, "nearest_neighbours_Å": {"Ba–F": 2.58, "Ba–N": 2.73}, "neighbours": {"Ba1": "3 F (1 at 2.69 and 2 at 2.85 Å) and 3 N (2 at 2.76 and 1 at 3.00 Å) [BaF₃N₃ octahedron, angles 84 to 95°]", "Ba2": "6 F (4 at 2.67, 1 at 2.78 and 1 at 2.79 Å) and 1 N at 2.78 Å", "Ba3": "4 F (1 at 2.58, 1 at 2.70 and 2 at 2.85 Å) and 2 N at 2.73 Å [BaF₄N₂ octahedron, uneven bonds, angles 77 to 104°]", "N": "6 Ba at 2.73 to 3.00 Å", "F1": "4 Ba (2 at 2.67, 1 at 2.69 and 1 at 2.79 Å)", "F2": "4 Ba (1 at 2.58, 2 at 2.67 and 1 at 2.78 Å)", "F3": "5 Ba (1 at 2.70 and 4 at 2.85 Å)"}, "shortest_distances_of_other_pairs_Å": {"Ba–Ba": 3.68}, "lowest_mixture_of_other_formulas": [{"formula": "Ba2NF", "space_group": "R-3m", "share_of_atoms": 0.571, "formation_energy_eV_per_atom": -1.965, "structure_is_from": "the Materials Project"}, {"formula": "BaF2", "space_group": "Fm-3m", "share_of_atoms": 0.429, "formation_energy_eV_per_atom": -4.183, "structure_is_from": "the Materials Project"}], "energy_above_that_mixture_meV_per_atom": 41}, "structure": {"cell": {"a": 7.602, "b": 4.052, "c": 10.602, "beta": 102.14}, "sites": [["Ba", "2e", 0.0831, 0.25, 0.3677], ["Ba", "2e", 0.2247, 0.25, 0.9244], ["Ba", "2e", 0.5933, 0.25, 0.3453], ["N", "2e", 0.1675, 0.25, 0.657], ["F", "2e", 0.0103, 0.25, 0.108], ["F", "2e", 0.5544, 0.25, 0.0977], ["F", "2e", 0.6478, 0.25, 0.6053]], "relaxed_in": "r²SCAN", "before_relaxation": {"source": "a calculated one from the Alexandria database", "space_group": "P2_1/m", "cell": {"a": 7.73, "b": 4.101, "c": 10.727, "beta": 102.05}, "sites": [["Ba", "2e", 0.0824, 0.25, 0.3681], ["Ba", "2e", 0.2246, 0.25, 0.9229], ["Ba", "2e", 0.5959, 0.25, 0.3468], ["N", "2e", 0.1666, 0.25, 0.6548], ["F", "2e", 0.0082, 0.25, 0.1082], ["F", "2e", 0.5544, 0.25, 0.0991], ["F", "2e", 0.6483, 0.25, 0.6068]]}}, "notes_on_the_results": {"notes": ["Through its 3 N and 3 F, Ba1 shares edges with 10 Ba, and corners with 6 Ba (Ba–F/N–Ba 134 to 177°). Through its 1 N and 6 F, Ba2 shares edges with 10 Ba, and corners with 3 Ba. Through its 2 N and 4 F, Ba3 shares edges with 10 Ba, and corners with 5 Ba (Ba–F/N–Ba 125 to 174°).", "Learned potentials relaxed some other structures of this formula and put them higher, and DFT didn't calculate them. The nearest is in space group Pm-3m, and is estimated to lie about 90 meV per atom higher.", "The relaxed crystal is itself among the listed phases, one from Alexandria.", "No moments survive from a start with parallel spins.", "The band gap is indirect, from the zone-boundary point k = (0, 0.5, 0.5) to the zone-boundary point k = (0, 0, 0.5). The least direct gap lies at the zone-boundary point k = (0, 0, 0.5). Here k is in the reciprocal axes of the conventional cell."]}, "run_times": {"relaxation_and_ground_state": ["The learned potential PET-MAD, first guess at the structure, which DFT may not use (14 atoms): 18 s on 4 vCPUs (AMD EPYC).", "r²SCAN single point, 2 runs (14 atoms): 16 s (30 k-points, spin-polarised) and 20 s (120 k-points) on 4 vCPUs (AMD EPYC).", "r²SCAN relaxation (14 atoms, 30 k-points, 5 steps): 10 s on 16 vCPUs (AMD EPYC).", "r²SCAN single point with band energies, 2 runs (14 atoms, 30 k-points): 8 s (bands at 53 k-points) and 14 s (bands at 90 k-points) on 16 vCPUs (AMD EPYC).", "r²SCAN single point with band energies (14 atoms, 30 k-points, bands at 10 k-points): 10 s on 4 vCPUs (AMD EPYC).", "Together these used 13 vCPU-minutes."]}}